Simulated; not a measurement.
{"formula": "Y6Zn5Al", "space_group": "Cmmm", "property": "Bader charges", "method": {"name": "r²SCAN, with Bader's analysis of the density", "program": "our DFT code", "known_error": "In our tests on over 100 crystals, our DFT code's and VASP's mean charges of an element differed by 0.01 e in the median, and by about 0.3 e at most, in perchlorates, where our DFT code's match a calculation with all the electrons."}, "notes": ["Sites are numbered by element in the order of the structure's list, and are given only where an element's atoms differ by 0.05 e or more.", "A Bader charge is not an oxidation state: in a salt it's usually smaller, and in an alloy it also counts how the atoms share the space.", "Our own script averages the atoms' charges, and gives any maximum of the density on a bond between two like atoms of a non-metal or metalloid to those atoms.", "Electrons between the atoms, as in an electride, count as an atom's unless the density has a maximum there."], "values": {"mean_charges_e": {"Y": 1.47, "Zn": -1.44, "Al": -1.59}, "charges_of_unlike_sites_e": {"Zn1": -1.36, "Zn2": -1.5, "Zn3": -1.42}, "mean_basin_volumes_Å3": {"Y": 17.6, "Zn": 27.5, "Al": 30.8}}, "structure": {"cell": {"a": 5.047, "b": 15.161, "c": 7.161}, "sites": [["Y", "4k", 0, 0, 0.2461], ["Y", "8n", 0, 0.3318, 0.2486], ["Zn", "2b", 0.5, 0, 0], ["Zn", "4i", 0, 0.1652, 0], ["Zn", "4j", 0, 0.1642, 0.5], ["Al", "2c", 0.5, 0, 0.5]], "relaxed_in": "r²SCAN", "starting_structure": "a calculated one from the Alexandria database"}, "ground_state": {"method": "r²SCAN", "program": "our DFT code", "energy_above_hull_meV_per_atom": 4, "magnetic_order": "none"}, "run_times": {"this_property": ["Our DFT code, r²SCAN single point with Bader charges (12 atoms, 320 k-points): 12 s on 16 vCPUs (AMD EPYC)."]}}